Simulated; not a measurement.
{"formula": "YPdAu", "space_group": "I4mm", "property": "relaxed structure and formation energy", "method": {"name": "r²SCAN", "program": "dft", "known_error": "On alloys and other crystals with few anions or none in our tests, it missed measured formation enthalpies by 0.05 eV per atom and volumes by 1.5% on average. Its competing phases and elements may have used any of our builds. Put on one zero, their energies agreed within 0.13 meV per atom in nine of ten, but about one magnetic run in fifty ended in another state."}, "notes": ["A learned potential took the relaxation's first steps, and DFT finished it. No distortion of lower symmetry was looked for, except any that an order of spins or orbitals brings, so the crystal may be unstable against one.", "The values with spin–orbit coupling rest on a further run, with no atom moved. All the others leave it out.", "The hull is built from a list of measured and predicted phases of these elements, in the same method. Most of those were relaxed by a learned potential and then loosely by DFT, which in a few left the potential's cell as it was.", "In our tests the cohesive energies of 22 transition metals missed by 0.4 eV per atom on average, and a compound carries its elements' errors in proportion.", "The states at the Fermi level are averaged over about 0.1 eV.", "The formation energy is relative to hcp Y (ferromagnetic in r²SCAN, unlike the real metal; the moments lower that metal by about 40 meV per Y atom), fcc Pd (ferromagnetic in r²SCAN, unlike the real metal; the moments lower that metal by about 10 meV per Pd atom) and fcc Au.", "Our list of phases has no other structure of this formula, so none was compared."], "structure": {"cell": {"a": 3.66, "c": 8.965}, "sites": [["Y", "2a", 0, 0, 0], ["Pd", "2a", 0, 0, 0.3373], ["Au", "2a", 0, 0, 0.6686]], "relaxed_in": "r²SCAN", "before_relaxation": {"source": "a calculated one from the Alexandria database", "space_group": "I4mm", "cell": {"a": 3.686, "c": 9.04}, "sites": [["Y", "2a", 0, 0, 0], ["Pd", "2a", 0, 0, 0.338], ["Au", "2a", 0, 0, 0.6688]]}}, "values": {"formation_energy_eV_per_atom": -0.885, "energy_above_hull_meV_per_atom": 39, "cohesive_energy_eV_per_atom": 4.77, "band_gap_eV": 0.0, "states_at_fermi_level_per_eV_per_atom": 0.47, "unenhanced_sommerfeld_coefficient_mJ_per_K2_per_mol_of_atoms": 1.1, "density_g_per_cm3": 10.85, "volume_Å3_per_atom": 20.02, "magnetic_order": "none", "formation_energy_with_spin_orbit_eV_per_atom": -0.888, "band_gap_with_spin_orbit_eV": 0.0, "states_at_fermi_level_with_spin_orbit_per_eV_per_atom": 0.45, "dimensions_of_bonding": 3, "is_polar": true, "nearest_neighbours_Å": {"Pd–Au": 2.97, "Y–Au": 2.97}, "neighbours": {"Y": "5 Au (1 at 2.97 and 4 at 3.00 Å), 5 Pd (4 at 2.97 and 1 at 3.02 Å) and 4 Y at 3.66 Å", "Pd": "5 Au (1 at 2.97 and 4 at 3.00 Å) and 5 Y (4 at 2.97 and 1 at 3.02 Å)", "Au": "5 Pd (1 at 2.97 and 4 at 3.00 Å) and 5 Y (1 at 2.97 and 4 at 3.00 Å)"}, "shortest_distances_of_other_pairs_Å": {"Pd–Pd": 3.66, "Au–Au": 3.66}, "lowest_mixture_of_other_formulas": [{"formula": "Y2Pd5Au", "space_group": "Pbam", "share_of_atoms": 0.533, "formation_energy_eV_per_atom": -0.907, "structure_is_from": "Alexandria"}, {"formula": "Y7Au10", "space_group": "Cmce", "share_of_atoms": 0.378, "formation_energy_eV_per_atom": -0.939, "structure_is_by_analogy": true}, {"formula": "YAu", "space_group": "Cmcm", "share_of_atoms": 0.089, "formation_energy_eV_per_atom": -0.957, "structure_is_from": "the Materials Project"}], "energy_above_that_mixture_meV_per_atom": 39}, "notes_on_the_results": {"notes": ["No lower state came from starting with parallel or opposed spins."]}, "run_times": {"relaxation_and_ground_state": ["The learned potential PET-MAD, first guess at the structure, which DFT may not use (3 atoms): 11 s on 4 vCPUs (Intel Xeon).", "r²SCAN single point, 9 runs: from 5 s (3 atoms, 147 k-points, spin-polarised) to 20 s (6 atoms, 288 k-points, spin-polarised, light settings) on 4 vCPUs (AMD EPYC), summing to 88 s.", "r²SCAN relaxation (3 atoms, 600 k-points, 6 steps): 10 s on 4 vCPUs (AMD EPYC).", "r²SCAN relaxation (3 atoms, 3,888 k-points, 4 steps): 8 s on 16 vCPUs (AMD EPYC).", "r²SCAN single point with band energies (3 atoms, 864 k-points, bands at 336 k-points): 14 s on 4 vCPUs (AMD EPYC).", "r²SCAN single point with density of states (3 atoms, 3,087 k-points): 18 s on 4 vCPUs (AMD EPYC).", "r²SCAN+SOC single point with density of states (3 atoms, 3,087 k-points): 21 s on 16 vCPUs (AMD EPYC).", "Together these used 17 vCPU-minutes."]}}